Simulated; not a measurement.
{"formula": "La4RuSi", "space_group": "C2/c", "property": "magnetic ground state among collinear orders", "method": {"name": "r²SCAN", "program": "dft", "known_error": "On metals with no moment on V to Ni or in an f shell in our tests, it told rightly whether a magnet has a net moment or is an antiferromagnet in 4 of 7, gave moments to 7 of 18 that have no magnetic order, and made weak magnets' moments several times too large. Its competing phases and elements may have used any of our builds. Put on one zero, their energies agreed within 0.13 meV per atom in nine of ten, but about one magnetic run in fifty ended in another state."}, "notes": ["The moments are spins alone, and a site's is that within a sphere whose radius is about 0.4 of its atom's shortest bond.", "A label such as La1 counts that element's sites, in the structure's order."], "caution": "Some of these results are doubtful; see the notes after them.", "values": {"magnetic_order": "ferromagnetic", "kind_of_order_is_decided_in_this_method": false, "net_moment_μB_per_formula_unit": 0.47, "magnetisation_T": 0.031, "site_moments_μB": {"La1": 0.08, "Ru": 0.03}, "spin_polarisation_at_fermi_level_percent": -8, "list_of_orders": [{"order": "parallel spins", "energy_meV_per_magnetic_atom": 0}, {"order": "no moments", "energy_meV_per_magnetic_atom": 9.9}]}, "structure": {"cell": {"a": 9.104, "b": 14.096, "c": 6.451, "beta": 121.52}, "sites": [["La", "8f", 0.1215, 0.1857, 0.0826], ["La", "8f", 0.2179, 0.4372, 0.3166], ["Ru", "4e", 0, 0.0061, 0.25], ["Si", "4e", 0, 0.6254, 0.25]], "relaxed_in": "r²SCAN", "starting_structure": "a calculated one from the Alexandria database"}, "ground_state": {"method": "r²SCAN", "program": "dft", "energy_above_hull_meV_per_atom": 61}, "notes_on_the_results": {"notes": ["By their coarse meshes of k-points, the list's energies can be several meV off.", "The polarisation is averaged over about 0.1 eV, and is negative since it favours the minority spin.", "The magnetic order is undecided, since a rougher run with opposed spins, which are slight within the atomic spheres, ended near or below parallel spins and wasn't followed up. The values are for the lowest of the other states. DFT often gives a metal weak moments that the real one lacks, so this one's may not be real.", "No state is clearly lower than this one, of those found from seven collinear starts. The list's distances and energies, per magnetic atom, are from rougher runs with fewer k-points, on the structure relaxed from parallel spins. With the two compared states relaxed and with the full k-points, the best other state lies 6.0 meV per magnetic atom higher. One rougher run, whose opposed spins are slight within the atomic spheres, ended 0.7 meV per magnetic atom above parallel spins, and isn't counted among the other states. So parallel spins may lead by less or not at all. The atoms that count as magnetic here are half of the La."]}}